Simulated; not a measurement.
{"formula": "LaSnOTe2", "space_group": "P4/nmm", "property": "Bader charges", "method": {"name": "r²SCAN+rVV10, with Bader's analysis of the density", "program": "our DFT code", "known_error": "In our tests on over 100 crystals, our DFT code's and VASP's mean charges of an element differed by 0.01 e in the median, and by about 0.3 e at most, in perchlorates, where our DFT code's match a calculation with all the electrons."}, "notes": ["Sites are numbered by element in the order of the structure's list, and are given only where an element's atoms differ by 0.05 e or more.", "A Bader charge is not an oxidation state: in a salt it's usually smaller, and in an alloy it also counts how the atoms share the space.", "Our own script averages the atoms' charges, and gives any maximum of the density on a bond between two like atoms of a non-metal or metalloid to those atoms.", "Electrons between the atoms, as in an electride, count as an atom's unless the density has a maximum there.", "The values leave out spin–orbit coupling."], "structure": {"origin_choice": 2, "cell": {"a": 4.152, "c": 16.263}, "sites": [["La", "2c", 0.25, 0.25, 0.0736], ["Sn", "2c", 0.25, 0.25, 0.6464], ["O", "2a", 0.75, 0.25, 0], ["Te", "2c", 0.25, 0.25, 0.4028], ["Te", "2c", 0.25, 0.25, 0.8154]], "relaxed_in": "r²SCAN+rVV10", "starting_structure": "a calculated one from the Alexandria database"}, "values": {"mean_charges_e": {"La": 2.01, "Sn": 0.73, "O": -1.35, "Te": -0.7}, "charges_of_unlike_sites_e": {"Te1": -0.49, "Te2": -0.9}, "mean_basin_volumes_Å3": {"La": 20.0, "Sn": 24.7, "O": 13.4, "Te": 41.0}}, "ground_state": {"method": "r²SCAN+rVV10", "program": "our DFT code", "energy_above_hull_meV_per_atom": 41, "magnetic_order": "none"}, "notes_on_the_results": {"notes": ["The remaining notes are on the crystal's structure and ground state.", "Spin–orbit coupling takes the ground state's density of states at the Fermi level from 0.19 to 0.23 per eV per atom."]}, "run_times": {"this_property": ["Our DFT code, r²SCAN+rVV10 single point with Bader charges (10 atoms, 324 k-points): 35 s on 4 vCPUs (AMD EPYC)."]}}